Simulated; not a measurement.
{"formula": "Mg5Pt4In", "space_group": "P4/mmm", "property": "electric field gradients and quadrupole couplings", "method": {"name": "r²SCAN", "program": "dft", "known_error": "These runs use's own PAW data, which differ from the ground state's."}, "notes": ["The gradients are for atoms at rest. Vzz is the tensor's principal value of largest size. A coupling is the size of eQVzz/h, for the isotope's tabulated quadrupole moment Q (Stone, IAEA, INDC(NDS)-0833, 2021). A site's number counts its element's sites in the structure's order.", "Spin–orbit coupling is left out, which can move the gradients at and beside Pt and In. In our tests it moved some heavy elements' by next to nothing, and Bi's in Bi₂Se₃ by over half."], "caution": "Some of these results are doubtful; see the notes after them.", "structure": {"cell": {"a": 3.023, "c": 18.341}, "sites": [["Mg", "1a", 0, 0, 0], ["Mg", "2g", 0, 0, 0.1849], ["Mg", "2g", 0, 0, 0.3695], ["Pt", "2h", 0.5, 0.5, 0.0927], ["Pt", "2h", 0.5, 0.5, 0.2795], ["In", "1d", 0.5, 0.5, 0.5]], "relaxed_in": "r²SCAN", "starting_structure": "a calculated one from the Alexandria database"}, "values": {"sites": {"Mg1": {"Vzz_1e21_V_per_m2": -0.47, "asymmetry": 0.0, "isotope": "25Mg", "quadrupole_coupling_size_MHz": 2.28, "highest_NQR_line_MHz": 0.683}, "Mg2": {"Vzz_1e21_V_per_m2": -0.46, "asymmetry": 0.0, "isotope": "25Mg", "quadrupole_coupling_size_MHz": 2.21, "highest_NQR_line_MHz": 0.662}, "Mg3": {"Vzz_1e21_V_per_m2": 0.28, "asymmetry": 0.0, "isotope": "25Mg", "quadrupole_coupling_size_MHz": 1.33, "highest_NQR_line_MHz": 0.4}, "Pt1": {"Vzz_1e21_V_per_m2": 14.4, "asymmetry": 0.0, "Vzz_axis": "along c"}, "Pt2": {"Vzz_1e21_V_per_m2": 13.9, "asymmetry": 0.0, "Vzz_axis": "along c"}, "In": {"Vzz_1e21_V_per_m2": null}}}, "ground_state": {"method": "r²SCAN", "program": "dft", "energy_above_hull_meV_per_atom": 37, "magnetic_order": "none"}, "notes_on_the_results": {"notes": ["In 10²¹ V/m², Vzz comes out as −0.72 (asymmetry 0.00) at In. That isn't given as a value, since it changes much with the k-points.", "By Löwdin's projections in the DFT code, Pt1's d orbitals hold 9.41 electrons, and dxy + dx²−y² − (dxz + dyz)/2 − dz² is −0.07, with z along the axis of Vzz; Pt2's d orbitals hold 9.41 electrons, and dxy + dx²−y² − (dxz + dyz)/2 − dz² is −0.08, with z along the axis of Vzz. These counts move charge from anions to cations, so they compare only between sites with like neighbours, and to about 0.03 electron. A positive imbalance makes Vzz more positive, but uneven p orbitals, which aren't counted, often outweigh it.", "The gradient at Pt1 and Pt2 is what is left of large parts that cancel.", "At Mg1, Mg2 and Mg3, a coarser mesh of k-points may change the gradient by up to a quarter, or by 0.04 × 10²¹ V/m² where it is small.", "We haven't compared a gradient at Pt1 and Pt2 with measurement, so the known error doesn't cover it.", "The remaining notes are on the crystal's structure and ground state.", "The crystal's relaxation moved far from the starting structure."]}, "run_times": {"this_property": ["r²SCAN single point with electric field gradients (10 atoms, 2,352 k-points): 46 s on 4 vCPUs (Intel Xeon).", "r²SCAN single point with electric field gradients on a coarser k-mesh as a check (10 atoms, 1,156 k-points): 32 s on 4 vCPUs (Intel Xeon).", "r²SCAN single point (10 atoms, 512 k-points): 23 s on 4 vCPUs (AMD EPYC).", "Together these used 6.7 vCPU-minutes."]}}